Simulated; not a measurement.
{"formula": "HfCoIr", "space_group": "Imma", "property": "optical response and colour of a metal", "method": {"name": "r²SCAN", "program": "dft", "known_error": "In our tests on 21 metals, its reflectance near 633 nm missed the measured one by 4 percentage points in the median, but by 19 to 28 in copper, TiN and AuAl₂, and in an earlier test by 38 in VN."}, "notes": ["The spectrum is that of independent particles, without local fields or spin–orbit coupling. The free electrons' damping isn't calculated, but taken as 0.1 eV. The transitions between bands are smeared by 0.1 eV, and their lifetimes, which would smooth peaks and dips, are left out.", "A reflectance is a flat surface's at normal incidence, and the colour is that of its mirror reflection in daylight. They and ε are means over polarisations. The film is free-standing and has that mean ε, and the sunlight is AM1.5G. The sphere is far smaller than the wavelength, and a value for a range is a mean over photon energy.", "These are the figures of the magnetic order that is given, and can change much with that order. The plasma energy and colour can be far off if the moments are false.", "The lowest plasmon is taken as the first energy at which ε₁ rises through zero with an ε₂ under 2, or under 5 if that zero is sharp. The strongest peak of energy loss can lie far higher. Over 8 eV ε₁ often grazes zero, so the plasmon can be many eV wide, and another zero could have counted. Its energy hasn't been tested against measurement.", "The remaining notes are on the crystal's structure and ground state.", "r²SCAN puts the magnetic metals Cr, Fe and Co too low in energy beside many of their compounds, so one that has been made can seem unstable, most of all where that element is among its competing phases.", "r²SCAN can give a metal moments that are too large, or that the real one lacks, and can choose the wrong order."], "values": {"unscreened_plasma_energy_of_free_electrons_eV": 3.2, "least_unscreened_plasma_energy_over_polarisations_eV": 2.74, "polarisation_of_plasmon_and_onset": "along a", "lowest_plasmon_eV": 16.38, "interband_onset_eV": null, "reflectance_percent": {"450 nm": 60, "550 nm": 60, "633 nm": 61, "650 nm": 61}, "permittivity_at_633_nm": {"ε1": 0.7, "ε2": 33}, "interband_ε2": {"0.5 eV": 51, "0.75 eV": 48, "1 eV": 44, "1.25 eV": 42, "1.5 eV": 40, "2 eV": 33, "3 eV": 17, "5 eV": 10}, "colour_CIELAB": {"L*": 82, "a*": 0, "b*": 1, "C*": 1}, "sunlight_absorbed_by_an_opaque_piece_percent": 39, "daylight_through_a_10_nm_film_percent": 14, "width_of_hyperbolic_range_eV": 0.0, "absorption_of_a_small_sphere_in_water_um2_per_um3": {"400 to 700 nm": 11, "700 to 1350 nm": 3.3}, "mean_interband_ε2_from_800_to_2500_nm": 45}, "structure": {"cell": {"a": 4.863, "b": 5.328, "c": 7.065}, "sites": [["Hf", "4e", 0, 0.25, 0.6181], ["Co", "4c", 0.25, 0.25, 0.25], ["Ir", "4a", 0, 0, 0]], "relaxed_in": "r²SCAN", "starting_structure": "a calculated one from the Alexandria database"}, "ground_state": {"method": "r²SCAN", "program": "dft", "energy_above_hull_meV_per_atom": 89, "magnetic_order": "ferromagnetic"}, "notes_on_the_results": {"notes": ["The free electrons' plasma energy is 3.20 eV (3.5 along a, 3.3 along b and 2.7 along c). The plasmon is given for light polarised along a, where the crystal conducts best. That polarisation's ε₁ first rises through zero at 0.56 eV, but with an ε₂ of 56 that is too damped to count as a plasmon. The lowest zero that is sharp, or has little loss, is the plasmon at 16.38 eV.", "For light polarised along a, the ε₂ of the transitions between bands is already over 1 at 0.3 eV, the lowest energy that is looked at, so no onset is given. A clear window, in which it stays under 1 just above the plasmon, is looked for only where the plasmon lies under 5 eV.", "At 633 nm, by axis, ε is −1.2 + 35i along a, 5.2 + 30i along b and −2.0 + 35i along c. Depending on the polarisation, it reflects 63% along a, 58% along b and 63% along c, a contrast of 6 points by the unrounded values.", "The absorption of a small sphere of it in water has no strong, clear peak between 0.5 and 5 eV, but rises to 51 μm² per μm³ by 5 eV. The sphere's plasmon needs ε₁ near −3.5 and a small ε₂.", "From 1.73 eV to 2.52 eV, ε₁ is negative for one polarisation and positive for another, and that is the widest of several such stretches. But to count as hyperbolic it has to be larger in size than ε₂ in both, and no such range is 0.05 eV wide. Within that stretch it comes nearest at 2.05 eV, where ε is −3.3 + 32i along a, 3.0 + 30i along b and −2.5 + 34i along c."]}, "run_times": {"this_property": ["r²SCAN single point with independent-particle optics (6 atoms, 1,024 k-points, 122 bands, k·p interpolation between the k-points, spin-polarised): 9.8 min on 4 vCPUs (Intel Xeon)."]}}